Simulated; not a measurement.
{"formula": "Cs2KInI4", "space_group": "P2/m", "property": "spin–orbit splittings at the band edges", "method": {"name": "r²SCAN with spin–orbit coupling", "program": "dft", "known_error": "In our tests on 11 semiconductors with no atom heavier than tellurium, r²SCAN's split-off energies were typically 5% under the measured ones (in Carrier and Wei, arXiv:cond-mat/0403409), while its gaps are usually too narrow, and its spin splittings have had only one test against measurement (Sakano et al., arXiv:1205.3005)."}, "notes": ["The bands, and so the gap, were made self-consistent with spin–orbit coupling, with no atom moved.", "The crystal has an inversion, which with time reversal keeps every level twofold, so no band's spins are split.", "Coordinates of k are in the reciprocal axes of the conventional cell.", "The remaining notes are on the crystal's structure and ground state.", "The gap of a halide in r²SCAN+rVV10 is typically 25 to 35% too narrow, by our tests."], "structure": {"cell": {"a": 8.938, "b": 5.141, "c": 9, "beta": 109.16}, "sites": [["Cs", "1a", 0, 0, 0], ["Cs", "1e", 0.5, 0.5, 0], ["K", "1f", 0, 0.5, 0.5], ["In", "1g", 0.5, 0, 0.5], ["I", "2m", 0.2416, 0, 0.722], ["I", "2n", 0.2599, 0.5, 0.2783]], "relaxed_in": "r²SCAN+rVV10", "starting_structure": "a calculated one from the Alexandria database"}, "values": {"r²SCAN_gap_without_the_coupling_eV": 3.13, "r²SCAN_gap_with_the_coupling_eV": 3.06, "valence_top_at": "zone-boundary point k = (0, 0.5, 0.5)", "conduction_bottom_at": "zone-boundary point k = (0, 0, 0.5)", "valence_spin_splitting_meV": 0, "valence_spin_splitting_coefficient_α_eV_Å": 0, "conduction_spin_splitting_meV": 0, "conduction_spin_splitting_coefficient_α_eV_Å": 0}, "ground_state": {"method": "r²SCAN+rVV10", "program": "dft", "energy_above_hull_meV_per_atom": 49, "magnetic_order": "none"}, "notes_on_the_results": {"notes": ["Without the coupling, neither edge is a threefold level that lies clear of the other bands, so no split-off energy is given."]}, "run_times": {"this_property": ["r²SCAN single point, 2 runs (8 atoms): 11 s (32 k-points) and 15 s (96 k-points) on 4 vCPUs (Intel Xeon).", "r²SCAN single point with band energies, 2 runs (8 atoms, 32 k-points): 17 s (bands at 37 k-points) and 23 s (bands at 48 k-points) on 4 vCPUs (Intel Xeon).", "r²SCAN+SOC single point with band energies (8 atoms, 32 k-points, with a search for the band edges over many further k-points): 15 s on 16 vCPUs (Intel Xeon).", "Together these used 8.4 vCPU-minutes."]}}